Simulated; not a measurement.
{"formula": "MgBe2S3", "space_group": "Cc", "property": "point defect", "of": {"defect": "S vacancy", "site": ["S", "4a", 0.3583, 0.2302, 0.627]}, "method": {"name": "HSE06 supercell at one k-point, with the atoms held where r²SCAN left them after a search in PBEsol, and corrected for its size", "program": "VASP 6.6.1, with our DFT code for the band gap and the permittivities, and pydefect 0.10.1 for the correction", "known_error": "Seven anion vacancies' levels were 0.5 eV from measured ones on average."}, "notes": ["The remaining notes are on the crystal's structure and ground state.", "The gap in r²SCAN is typically 20 to 30% too narrow, by our tests."], "caution": "Some of these results are doubtful; see the notes after them.", "values": {"host_band_gap_eV": 4.12, "stable_charges": [2, 1, 0], "further_charges_may_be_stable": true, "transition_levels": [{"charges": "+2/+1", "above_valence_band_eV": 2.25, "below_conduction_band_eV": 1.87}, {"charges": "+1/0", "above_valence_band_eV": 2.52, "below_conduction_band_eV": 1.6}]}, "structure": {"cell": {"a": 6.264, "b": 10.977, "c": 6.203, "beta": 108.31}, "sites": [["Mg", "4a", 0, 0.0883, 0], ["Be", "4a", 0.0028, 0.4168, 0.994], ["Be", "4a", 0.4956, 0.243, 0.9931], ["S", "4a", 0.3538, 0.3978, 0.0944], ["S", "4a", 0.3583, 0.2302, 0.627], ["S", "4a", 0.4072, 0.0803, 0.1303]], "relaxed_in": "r²SCAN", "starting_structure": "a calculated one from the Alexandria database"}, "ground_state": {"method": "r²SCAN", "program": "our DFT code", "energy_above_hull_meV_per_atom": 66, "magnetic_order": "none"}, "notes_on_the_results": {"notes": ["Charges from +2 to −4 were calculated, in a supercell of 48 atoms whose images lie 9.5 Å apart. There, at one mean-value k-point, away from Γ, VASP relaxed 22 defect structures with PBEsol, and then, with r²SCAN, the best at each charge that the defect held. A relaxation stops, often at its first step in the second functional, once it is predicted to gain under 4 meV more in the first or 8 meV in the second, and that gain is counted. One that runs out of steps may have up to 50 meV left. The size correction (after Kumagai and Oba) uses a static permittivity of 7.2 to 7.5 by axis. Of three sites it is on the one that is lowest at a charge of +2, by 0.07 and 0.20 eV in PBEsol. Its other charges were started only there, and on another site its levels may differ.", "VASP then ran HSE06 on five of the defect's structures and on the perfect cell, with the atoms held. Those are the states that were stable in r²SCAN or might become so, and the hybrid hasn't tested any other charge. The valence-band top is the perfect cell's highest level, moved by r²SCAN's step from its k-point to the true top, and the gap of 4.1 eV is HSE06's by our DFT code.", "As the Fermi level rises through the gap, the defect's charge seems to go from +2 to +1, then 0. (+2/+1) lies 2.25 eV above the valence-band top and 1.87 eV below the conduction-band bottom. (+1/0) lies 2.52 eV above the valence-band top and 1.60 eV below the conduction-band bottom. No negative state was found to be stable in the gap (though the crossing (0/−1) lies only 0.07 eV inside the conduction band).", "Counting from the valence-band top, the study from r²SCAN's energies, in the same gap, has (+2/+1) at 2.20 eV; (+1/0) at 2.57 eV.", "At a charge of +2, its 3 nearest Be (at first 2.14 to 2.18 Å away) move about 0.6 Å outwards, and its nearest Mg (at first 2.41 Å away) moves about 0.3 Å outwards. At a charge of +1, with one unpaired electron and 51% of the atoms' spin on one Mg and two Be, its 3 nearest Be (at first 2.14 to 2.18 Å away) move about 0.4 Å outwards, and its nearest Mg (at first 2.41 Å away) moves about 0.35 Å inwards. At a charge of 0, its 3 nearest Be (at first 2.14 to 2.18 Å away) move about 0.1 Å outwards, and its nearest Mg (at first 2.41 Å away) moves about 0.65 Å inwards.", "The study in r²SCAN has these doubts, which the hybrid hasn't tested. A separate search, for the crystal's doping limits, found this defect lower, with a formation energy at the valence-band top of 6.46 eV at a charge of −1, though perhaps on another site. So a stable charge or a level may be missing or wrong here.", "HSE06 often makes so wide a gap too narrow, by a few tenths of an eV or, in the widest, by over 2 eV, so levels may lie further from one edge or both than is given, and one just inside the true gap may be missed."]}, "run_times": {"this_property": ["Our DFT code, r²SCAN single point (12 atoms, 60 k-points): 6 s on 4 vCPUs (AMD EPYC).", "Our DFT code, HSE06 single point with band energies (12 atoms, 3×3×3 k-mesh, bands at 2 k-points): 29 s on 16 vCPUs (AMD EPYC).", "Our DFT code, r²SCAN single point with band energies (12 atoms, 108 k-points, bands at 4 k-points): 7 s on 16 vCPUs (Intel Xeon).", "Our DFT code, r²SCAN DFPT Γ-point phonons, permittivity and Born charges with their ground state (12 atoms, 60 k-points, further k-points of its own for the field's response): 31 s on 16 vCPUs (Intel Xeon).", "pydefect, finite-size charge corrections, 29 runs: 1 to 3 s each on 4 vCPUs, summing to 62 s.", "Its runs, timed or not, include those on the perfect crystal, and the semilocal search for the defect's structures."]}}